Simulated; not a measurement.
{"formula": "ZnAl4", "space_group": "I4/m", "property": "Bader charges", "method": {"name": "r²SCAN, with Bader's analysis of the density", "program": "our DFT code", "known_error": "In our tests on over 100 crystals, our DFT code's and VASP's mean charges of an element differed by 0.01 e in the median, and by about 0.3 e at most, in perchlorates, where our DFT code's match a calculation with all the electrons."}, "notes": ["A Bader charge is not an oxidation state: in a salt it's usually smaller, and in an alloy it also counts how the atoms share the space.", "Our own script averages the atoms' charges, and gives any maximum of the density on a bond between two like atoms of a non-metal or metalloid to those atoms.", "Electrons between the atoms, as in an electride, count as an atom's unless the density has a maximum there."], "caution": "The crystal's structure or ground state is in some doubt; see the notes after the results.", "values": {"mean_charges_e": {"Zn": -0.56, "Al": 0.14}, "mean_basin_volumes_Å3": {"Zn": 17.1, "Al": 15.4}}, "structure": {"cell": {"a": 6.303, "c": 3.967}, "sites": [["Zn", "2a", 0, 0, 0], ["Al", "8h", 0.2004, 0.3991, 0]], "relaxed_in": "r²SCAN", "starting_structure": "a calculated one from the Alexandria database"}, "ground_state": {"method": "r²SCAN", "program": "our DFT code", "energy_above_hull_meV_per_atom": 31, "magnetic_order": "none"}, "notes_on_the_results": {"notes": ["The remaining notes are on the crystal's structure and ground state.", "Another structure of this formula, one from Alexandria in space group R-3m, lies 13 meV per atom below the crystal."]}, "run_times": {"this_property": ["Our DFT code, r²SCAN single point with Bader charges (5 atoms, 1,215 k-points): 7 s on 4 vCPUs (AMD EPYC)."]}}